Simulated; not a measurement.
{"formula": "Sc6Ge2AsSe3", "space_group": "C2/m", "property": "electric field gradients and quadrupole couplings", "method": {"name": "r²SCAN", "program": "dft", "known_error": "In our tests on 74 crystals, 83 quadrupole couplings of various elements lay typically 10% from the measured ones, and within 25% four times in five, though small ones can be far off."}, "notes": ["The gradients are for atoms at rest. Vzz is the tensor's principal value of largest size. A coupling is the size of eQVzz/h, for the isotope's tabulated quadrupole moment Q (Stone, IAEA, INDC(NDS)-0833, 2021). A site's number counts its element's sites in the structure's order."], "caution": "Some of these results are doubtful; see the notes after them.", "values": {"sites": {"Sc1": {"Vzz_1e21_V_per_m2": 0.95, "asymmetry": 0.3, "isotope": "45Sc", "quadrupole_coupling_size_MHz": 5.04, "highest_NQR_line_MHz": 1.07}, "Sc2": {"Vzz_1e21_V_per_m2": 0.29, "asymmetry": 0.05, "isotope": "45Sc", "quadrupole_coupling_size_MHz": 1.54, "highest_NQR_line_MHz": 0.33}, "Sc3": {"Vzz_1e21_V_per_m2": -1.0, "asymmetry": 0.16, "isotope": "45Sc", "quadrupole_coupling_size_MHz": 5.34, "highest_NQR_line_MHz": 1.14}, "Ge": {"Vzz_1e21_V_per_m2": -0.38, "asymmetry": 0.36, "isotope": "73Ge", "quadrupole_coupling_size_MHz": 1.8, "highest_NQR_line_MHz": 0.297}, "As": {"Vzz_1e21_V_per_m2": -0.46, "asymmetry": 1.0, "isotope": "75As", "quadrupole_coupling_size_MHz": 3.43, "highest_NQR_line_MHz": 1.98}, "Se1": {"Vzz_1e21_V_per_m2": -0.95, "asymmetry": 0.01}, "Se2": {"Vzz_1e21_V_per_m2": -0.65, "asymmetry": 0.54}}}, "structure": {"cell": {"a": 16.975, "b": 3.874, "c": 7.8, "beta": 103.76}, "sites": [["Sc", "4i", 0.1645, 0, 0.0936], ["Sc", "4i", 0.1695, 0, 0.5757], ["Sc", "4i", 0.4952, 0, 0.7558], ["Ge", "4i", 0.3333, 0, 0.6667], ["As", "2a", 0, 0, 0], ["Se", "2c", 0, 0, 0.5], ["Se", "4i", 0.3345, 0, 0.1658]], "relaxed_in": "r²SCAN", "starting_structure": "a calculated one from the Alexandria database"}, "ground_state": {"method": "r²SCAN", "program": "dft", "energy_above_hull_meV_per_atom": 0, "magnetic_order": "none"}, "notes_on_the_results": {"notes": ["At As, a coarser mesh of k-points changes the gradient by 14%.", "By Löwdin's projections, As's p orbital along the axis of Vzz holds 1.38 electrons, and the two across it 1.40 each on average. These counts move charge from anions to cations, so they compare only between sites with like neighbours, and to about 0.03 electron. In our tests an imbalance of under 0.2 electron followed the gradient poorly.", "At Sc1, Sc2, Sc3, Ge, Se1 and Se2, a coarser mesh of k-points may change the gradient by up to a quarter, or by 0.04 × 10²¹ V/m² where it is small.", "Where the asymmetry is near 1, Vzz's sign and axis say little."]}, "run_times": {"this_property": ["r²SCAN single point with electric field gradients, 2 runs (12 atoms): 14 s (405 k-points) and 28 s (864 k-points) on 16 vCPUs (AMD EPYC).", "r²SCAN single point (12 atoms, 405 k-points): 23 s on 16 vCPUs (AMD EPYC).", "Together these used 17 vCPU-minutes."]}}